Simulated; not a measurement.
{"formula": "C12H14O16Zn3", "space_group": "P-1", "property": "Seebeck coefficient against doping and temperature", "of": {"carriers": "electrons"}, "method": {"name": "Boltzmann equation at a constant relaxation time, on r²SCAN's bands with spin–orbit coupling and without rVV10", "program": "The DFT code and BoltzTraP2 26.3.1", "known_error": "In our only tests with gaps over 1 eV in r²SCAN, on three oxides and TiCoSb, whose gaps reach 2.2 eV, it fell short of all 14 measured coefficients, typically by a third. Our checks add no k-points between the lines that a note describes, so a value can occasionally be off by several times what they show, above all where many bands cross near an edge, as in a supercell."}, "notes": ["Each mass is that of one parabolic band with as many electrons and the same conductivity or Seebeck coefficient.", "The values without an axis are for grains of all orientations side by side. In so low a symmetry the axes are the conductivity's principal ones, which are found anew at each doping and temperature.", "While one sign of carrier conducts, the coefficient depends on how the relaxation time changes with energy, and not on its length. The second set of values has scattering in proportion to the density of states, which in doped crystals missed measurements by more, nearly always falling short, and sometimes had the wrong sign.", "Doping only moves the Fermi level in the static crystal's bands, which is crude at 10²¹ per cm³. Phonon drag and polarons are left out, and whether the crystal can be so doped or so heated isn't calculated.", "The remaining notes are on the crystal's structure and ground state.", "The gap in r²SCAN+rVV10 is typically 20 to 30% too narrow, by our tests."], "caution": "Some of these results are doubtful; see the notes after them.", "values": {"net_doping_per_cm3": [1e+18, 1e+19, 1e+20, 1e+21], "seebeck_coefficient_microvolt_per_K": {"300 K": [-745, -546, -348, -144], "600 K": [-783, -585, -386, -185], "900 K": [-808, -610, -411, -211]}, "seebeck_coefficient_with_scattering_by_density_of_states_microvolt_per_K": {"300 K": [-751, -553, -354, -158], "600 K": [-790, -591, -392, -191], "900 K": [-812, -613, -415, -214]}, "seebeck_coefficient_by_axis_microvolt_per_K": {"best conducting": {"300 K": [-751, -552, -354, -150], "600 K": [-781, -582, -383, -180], "900 K": [-800, -601, -402, -200]}, "second": {"300 K": [-736, -538, -339, -136], "600 K": [-784, -586, -387, -188], "900 K": [-816, -618, -420, -221]}, "third": {"300 K": [-744, -545, -346, -144], "600 K": [-789, -591, -392, -193], "900 K": [-818, -619, -421, -222]}}, "conductivity_over_relaxation_time_1e18_per_ohm_m_s": {"300 K": [0.0041, 0.041, 0.41, 3.6], "600 K": [0.0028, 0.028, 0.28, 2.5], "900 K": [0.0021, 0.021, 0.21, 1.9]}, "conductivity_over_relaxation_time_by_axis_1e18_per_ohm_m_s": {"best conducting": {"300 K": [0.0062, 0.062, 0.61, 5.6], "600 K": [0.0043, 0.043, 0.42, 3.8], "900 K": [0.0031, 0.031, 0.31, 2.8]}, "second": {"300 K": [0.0043, 0.043, 0.42, 3.6], "600 K": [0.0028, 0.028, 0.28, 2.5], "900 K": [0.0021, 0.021, 0.21, 2.0]}, "third": {"300 K": [0.0019, 0.019, 0.19, 1.7], "600 K": [0.0013, 0.013, 0.13, 1.2], "900 K": [0.001, 0.01, 0.1, 0.95]}}, "fermi_level_above_the_conduction_band_bottom_eV": {"300 K": [-0.18, -0.12, -0.06, 0.01], "600 K": [-0.4, -0.28, -0.16, -0.03], "900 K": [-0.63, -0.45, -0.27, -0.08]}, "conductivity_mass_in_electron_masses": {"300 K": [6.8, 6.8, 6.9, 7.8], "600 K": [10, 10, 10, 11], "900 K": [14, 14, 14, 15]}, "seebeck_mass_in_electron_masses": {"300 K": [7.0, 7.0, 6.9, 5.8], "600 K": [4.7, 4.7, 4.7, 4.2], "900 K": [3.8, 3.8, 3.8, 3.5]}, "highest_power_factor_over_relaxation_time_1e10_W_per_m_K2_s": {"300 K": 8.4, "600 K": 8.6, "900 K": 8.5}, "doping_at_that_power_factor_per_cm3": {"300 K": 6e+20, "600 K": 9e+20, "900 K": 1e+21}, "seebeck_coefficient_at_that_power_factor_microvolt_per_K": {"300 K": -193, "600 K": -198, "900 K": -211}, "gap_of_these_bands_eV": 5.1}, "structure": {"cell": {"a": 6.369, "b": 6.989, "c": 9.673, "alpha": 84.36, "beta": 77.54, "gamma": 79.83}, "sites": [["Zn", "1a", 0, 0, 0], ["Zn", "2i", 0.4464, 0.7684, 0.3392], ["H", "2i", 0.0639, 0.4574, 0.7357], ["H", "2i", 0.1169, 0.408, 0.3618], ["H", "2i", 0.2093, 0.5092, 0.056], ["H", "2i", 0.2124, 0.7672, 0.8141], ["H", "2i", 0.2748, 0.0504, 0.6134], ["H", "2i", 0.3338, 0.1841, 0.4793], ["H", "2i", 0.4071, 0.3389, 0.1186], ["C", "2i", 0.0076, 0.6058, 0.6964], ["C", "2i", 0.0832, 0.2657, 0.1785], ["C", "2i", 0.1734, 0.0573, 0.2294], ["C", "2i", 0.1972, 0.6792, 0.5956], ["C", "2i", 0.2617, 0.353, 0.073], ["C", "2i", 0.3304, 0.2684, 0.9289], ["O", "2i", 0.0898, 0.7441, 0.8939], ["O", "2i", 0.133, 0.9148, 0.177], ["O", "2i", 0.2516, 0.6178, 0.4719], ["O", "2i", 0.2839, 0.1089, 0.9049], ["O", "2i", 0.2951, 0.7971, 0.6381], ["O", "2i", 0.2917, 0.0408, 0.3215], ["O", "2i", 0.3022, 0.1833, 0.5825], ["O", "2i", 0.4416, 0.3691, 0.8333]], "relaxed_in": "r²SCAN+rVV10", "starting_structure": "a measured one from the Crystallography Open Database"}, "ground_state": {"method": "r²SCAN+rVV10", "program": "dft", "energy_above_hull_meV_per_atom": 123, "magnetic_order": "none"}, "notes_on_the_results": {"notes": ["The electrons are so heavy that they may hop rather than move in bands, which the calculation assumes.", "The bands have a gap of 5.10 eV, against a gap of 5.10 eV without spin–orbit coupling.", "Within 0.3 eV of their bottom, the conduction bands have minima at the zone-boundary point k = (0.5, 0.5, 0) (one valley), at a point near k = (0.18, −0.03, 0.21) (2 valleys), at the zone-boundary point k = (0.5, 0.5, 0.5) (one valley, 0.07 eV higher), at a point near k = (0.12, −0.33, 0.06) (2 valleys, 0.19 eV higher) and further off at other points. Here k is in the reciprocal axes of the conventional cell. Valleys with a barrier of under 15 meV between them count as one. Where two bands cross, the interpolation can make the crossing look like a valley.", "The sums count the calculated bands' states within 1.2 eV of the band edges, with BoltzTraP2's limit on the Fermi function's argument (fd._FD_XMAX) set to 60. For the second set, our script finds the mean squared velocity at each energy in bins of 0.005 meV, on up to eight randomly shifted k-meshes.", "BoltzTraP2 interpolated the bands from 350 k-points that symmetry leaves distinct, and misses further points near the edges by about 1 meV. The crystal's lattice planes lie up to 9.4 Å apart, so each k-point near a band edge was put on a line of 12 across the zone, at right angles to those planes. As a check, the sums were repeated with lines of half as many, and with a Fourier series that is smoother from one line to the next, each time with other random shifts. That changes the given tables of Seebeck coefficients and conductivities by 2% or less, with a coefficient's size taken as at least 86 μV/K and at most 500.", "The highest power factor is sought among the dopings of 10¹⁷ to 10²¹ per cm³ that give the coefficient the carriers' own sign, and leave the Fermi level within 0.5 eV of the gap. At 900 K it is still rising at one of those limits.", "The remaining notes are on the crystal's structure and ground state.", "Its volume ends 6% smaller than in the measured structure from which it began. The calculation leaves out thermal and zero-point expansion."]}, "run_times": {"this_property": ["r²SCAN single point, 2 runs (45 atoms): 9 s (30 k-points) and 18 s (108 k-points) on 16 vCPUs (AMD EPYC).", "r²SCAN single point with band energies, 3 runs (45 atoms, 30 k-points): from 19 s (bands at 60 k-points) to 25 s (bands at 115 k-points) on 16 vCPUs (AMD EPYC), summing to 67 s.", "r²SCAN+SOC single point with band energies, 2 runs (45 atoms, 30 k-points): 27 s (bands at 55 k-points) and 47 s (bands at 67 k-points) on 16 vCPUs.", "r²SCAN+SOC single point with band energies, 2 runs (45 atoms, 30 k-points, bands at 137 k-points): 1.7 to 3.0 min each on 16 vCPUs (Intel Xeon).", "BoltzTraP2, band interpolation and Boltzmann transport, 3 runs (45 atoms, 19 bands): from 20 s (176 irreducible k-points) to 22 s (350 irreducible k-points) on 4 vCPUs (AMD EPYC), summing to 63 s.", "BoltzTraP2, band interpolation and search for valleys (45 atoms, 19 bands, 82 irreducible k-points): 2 s on 4 vCPUs (Intel Xeon).", "Together these used 2.1 vCPU-hours."]}}